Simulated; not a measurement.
{"formula": "Rb2Na2BaSb2", "space_group": "R-3m", "property": "refractive index and optical absorption", "method": {"name": "r²SCAN+rVV10 by independent particles, moved to HSE06's gap, without excitons, local fields, phonons or spin–orbit coupling", "program": "dft", "known_error": "In our tests on 54 crystals with direct gaps over 1.2 eV, it missed the refractive index measured below the gap by 3% on average, while Abbe numbers were about a quarter too high, and absorption near the edge was often only half the measured."}, "notes": ["The onsets share the error of HSE06's gap. In our tests on 150 semiconductors to which it gave 1 to 4 eV, HSE06 missed the measured gap by 0.3 eV on average, and was up to about 1 eV too narrow in ionic ones.", "The remaining notes are on the crystal's structure and ground state.", "Without spin–orbit coupling, a narrow gap in r²SCAN+rVV10 of a compound of Sb, Te, Hg or Tl can be too wide as well as too narrow.", "With spin–orbit coupling a gap in r²SCAN+rVV10 is usually too narrow, so it needn't be nearer the real one than the gap without."], "caution": "Some of these results are doubtful; see the notes after them.", "structure": {"cell": {"a": 5.499, "c": 29.662}, "sites": [["Rb", "6c", 0, 0, 0.1337], ["Na", "6c", 0, 0, 0.3885], ["Ba", "3a", 0, 0, 0], ["Sb", "6c", 0, 0, 0.2669]], "relaxed_in": "r²SCAN+rVV10", "starting_structure": "a calculated one from the Alexandria database"}, "values": {"refractive_index_at_long_wavelengths": 2.74, "electronic_permittivity": 7.48, "refractive_index_at_589_nm": 3.0, "refractive_index_at_589_nm_by_polarisation": {"across c": 3.09, "along c": 2.85}, "birefringence_at_long_wavelengths": 0.045, "birefringence_at_589_nm": 0.241, "abbe_number": null, "onset_of_direct_absorption_at_1_per_μm_eV": 1.47, "onset_above_band_gap_eV": 0.16, "onset_of_direct_absorption_at_10_per_μm_eV": 1.89, "direct_absorption_at_589_nm_per_μm": 16, "efficiency_of_an_ideal_solar_cell_0.5_μm_thick_by_direct_absorption_percent": 27.9}, "ground_state": {"method": "r²SCAN+rVV10", "program": "dft", "energy_above_hull_meV_per_atom": 24, "magnetic_order": "none"}, "notes_on_the_results": {"notes": ["Every transition is moved up by 0.18 eV, which makes the least direct gap 1.42 eV, as in HSE06. The band gap in HSE06 is 1.31 eV, and without phonons nothing is absorbed between the two.", "The transition across r²SCAN+rVV10's least direct gap, at Γ, is allowed: its Kane energy 2|p|²/m is 3.87 eV, as a mean over polarisations (5.8 across c and 0.00 along c). That is summed over the 2 transitions within about 0.03 eV of the lowest. Another strong transition lies only 0.06 eV higher, and isn't counted.", "The polarisations' onsets lie close together: their spread, from where one reaches 1 per μm to where all do, is 0.04 eV.", "Up to 8 eV, the mean ε₂, smoothed by 0.1 eV, has peaks of 6.0 at 2.0 eV, 13 at 2.6 eV and 8.7 at 4.1 eV.", "Light of 589 nm lies above the direct gap, so the index there is the real part of a complex one, which we haven't tested and which can change fast with the wavelength. The mean index doesn't rise from 656 nm to 486, where it is 3.91 and 3.45, so it has no Abbe number.", "Sunlight (AM1.5G) offers 35.6 mA/cm² above the band gap of 1.31 eV, of which a film 500 nm thick on a mirror, with no reflection at its front, absorbs 30.1 by direct transitions. With only the radiative loss of a perfect absorber with that gap, a film's efficiency would be 27.9%.", "Spin–orbit coupling, which is left out, narrows the least direct gap by 0.19 eV, and may move the onsets by as much."]}, "run_times": {"this_property": ["HSE06 single point with band energies (7 atoms, 64 k-points, bands at 5 k-points): 31 s on 16 vCPUs (Intel Xeon).", "r²SCAN+rVV10 single point with independent-particle optics (7 atoms, 64 k-points, 88 bands, k·p interpolation between the k-points): 41 s on 4 vCPUs (Intel Xeon).", "r²SCAN+rVV10 single point with independent-particle optics (7 atoms, 64 k-points, 1 k-point for the optics, 18 empty bands): 32 s on 4 vCPUs (Intel Xeon).", "Together these used 13 vCPU-minutes."]}}